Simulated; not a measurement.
{"formula": "Y2CuGe", "space_group": "Amm2", "property": "Bader charges", "method": {"name": "r²SCAN, with Bader's analysis of the density", "program": "our DFT code", "known_error": "In our tests on over 100 crystals, our DFT code's and VASP's mean charges of an element differed by 0.01 e in the median, and by about 0.3 e at most, in perchlorates, where our DFT code's match a calculation with all the electrons."}, "notes": ["A Bader charge is not an oxidation state: in a salt it's usually smaller, and in an alloy it also counts how the atoms share the space.", "Our own script averages the atoms' charges, and gives any maximum of the density on a bond between two like atoms of a non-metal or metalloid to those atoms.", "Electrons between the atoms, as in an electride, count as an atom's unless the density has a maximum there."], "structure": {"cell": {"a": 4.126, "b": 4.073, "c": 10.747}, "sites": [["Y", "2a", 0, 0, 0], ["Y", "2b", 0.5, 0, 0.2764], ["Cu", "2a", 0, 0, 0.7108], ["Ge", "2b", 0.5, 0, 0.5635]], "relaxed_in": "r²SCAN", "starting_structure": "a calculated one from the Open Quantum Materials Database"}, "values": {"mean_charges_e": {"Y": 1.62, "Cu": -1.42, "Ge": -1.82}, "mean_basin_volumes_Å3": {"Y": 17.2, "Cu": 25.9, "Ge": 29.9}}, "ground_state": {"method": "r²SCAN", "program": "our DFT code", "energy_above_hull_meV_per_atom": 37, "magnetic_order": "none"}, "run_times": {"this_property": ["Our DFT code, r²SCAN single point with Bader charges (4 atoms, 2,304 k-points): 61 s on 4 vCPUs (AMD EPYC)."]}}